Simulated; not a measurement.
{"film": "amorphous Ga–Zn oxide (Ga:Zn = 1:5)", "defect": "one added H", "method": "Plane-wave PAW DFT in VASP 6.6.1, with the potentials In_d, Ga_d_GW, Zn, O and H, at 450 eV, in a periodic amorphous cell of about 72 metal atoms, made self-consistent at the one k-point (¼, ¼, ¼). Each run begins with a rough one in PBEsol, which in a charged cell gives a BRMIX warning, as it starts from neutral atoms. Every run is a single point at a structure that r²SCAN relaxed in our DFT code, in a cell that a learned potential had quenched. A defect's structure is a minimum from a search about one site. It needn't be the lowest there, nor its charge the stable one. The cell has one defect for about 100 O, and a uniform background cancels any charge. Its O are matched to the perfect film's by the least movement, which also names any vacant site, and a distance from the defect is from the nearest of that site and its H. r²SCAN and LAK are meta-GGAs, and HSE06 is a screened hybrid. A shift is a core electron's binding energy, as XPS sees it, less its element's mean in the perfect cell. An initial-state shift has no hole, and is that of the depth of r²SCAN's 1s level, for the metals too. A shift with the hole comes from the cost in total energy of taking an electron from one atom's O 1s, In 3d, Ga 2p or Zn 2p shell and out of the cell, while the valence electrons relax, without spin, and the atoms and the other core electrons are held. That cost less the 1s level's depth is set against its mean over eight O, or two atoms of that metal, drawn at random from the perfect cell, and the difference is added to the initial-state shift. A defect's cell is aligned with the perfect one on the levels of the half of the atoms that lie furthest from the defect. The atoms described are any hydroxyl's O, the nearest metal to any H on metal and, where electrons are trapped, the nearby metal or pair of metals whose spheres gain most s electrons in r²SCAN. Beside an H, those must also match the metals that hold the electrons in our DFT code. If that leaves no O or no metal, the most changed one is added, which is that within 4 Å whose 1s level the defect moves most, up or down. In, Ga and Zn count as bonded to O within 2.65, 2.35 and 2.5 Å, and to H within 2.45, 2.2 and 2.25, and H to O within 1.3.", "film's_making": "The film is modelled by 7 cubic, periodic and stoichiometric cells of 150 atoms, with no surface and no hydrogen of their own. A learned potential cooled each from a melt, at 30 K/ps from 1,900 to 700 K, at no pressure. Most compositions were cooled more slowly, but those like this one then tend to crystallise. 1 more of this film's cells was dropped for beginning to crystallise. r²SCAN relaxed the cells to zero pressure, though a cube keeps a shear stress of about 1 GPa, and aged them: it put a vacancy (neutral, and +2) or a proton at each O, or a hydride beside each metal atom, relaxed, undid that and relaxed again, and kept any form that was over 0.04 eV lower with no O–O or metal–metal bond. A wider search can still find lower ones. A sputtered or ALD film isn't made so, and its structure may differ.", "known_errors": "An initial-state shift can have the wrong sign beside a defect: in our first 450 or so defects, r²SCAN's hole added 0.4 to 1.0 eV at a hydroxyl, and took 0.3 to 1.0 eV from a metal with trapped electrons, 0.2 ± 0.1 from a hydride's metal and 0.1 ± 0.2 from an O beside a vacancy. Beside a charged defect that was alone, with no free carriers, the shifts would be roughly 0.2 eV higher for each positive charge and lower for each negative one, which can be 100% of them, and that isn't added. The few drawn atoms leave the zero of the shifts with a hole unsure by about 0.04 eV, or 8% of a shift of 0.5 eV. In five defects' cells, a cutoff of 600 eV or four k-points moved r²SCAN's shifts by at most 0.01 eV, or 2% of their mean size. Between gases, such shifts were within about 5% of those of PySCF with all electrons, though each metal had only two or three gases. No larger cell was tried, and no second code has repeated a film.", "lab_check": "Against hydroxyls' measured O 1s shifts in eight crystalline hydroxides and oxyhydroxides, r²SCAN's were 14% (0.16 eV) off on average, mostly too small, which passes our bar of 25%. LAK's and HSE06's were 12% off. In amorphous InGaZnO₄, ZnGa₂O₄ and ZnAl₂O₄, seven separations of O 1s from a metal's line, less the same in that metal's own oxide, were 92% (0.23 eV) off in r²SCAN, which misses that bar, though the sources themselves scatter by 0.1 to 0.3 eV. The shifts of metal–metal bonds in GaSe and InSe had the right sign and were 33% too small, but are too few for a test. No shift at a vacancy or a hydride was checked.", "series": "XPS shifts: added H atoms in amorphous Ga–Zn oxide (Ga:Zn = 1:5)", "cell": {"name": "cell 1, site 130", "atoms_with_no_defect": "Ga12 Zn60 O78", "side_Å": 12.43, "film's_density_g/cm³": 5.27}, "charge": "+1", "hydrogen_is": "a hydroxyl", "atoms_within_4_Å_of_the_defect_or_described_below,_by_their_numbers_in_this_cell,_xyz_in_Å": "H 150: 0.00 0.00 0.00; O 116: -0.29 0.21 -0.90; O 81: 1.13 -0.04 2.30; Zn 71: -0.18 2.12 -1.50; Zn 31: -2.33 0.05 -1.28; Zn 36: 0.87 -0.53 -2.59; Zn 59: -0.65 -0.61 2.82; Zn 23: 0.47 -2.86 0.71; O 97: -0.94 -2.21 1.81; O 114: 2.24 -2.13 0.70; O 134: 0.59 1.38 -3.09; O 72: -2.62 -1.79 -1.39; O 130: -3.42 0.83 0.09; O 146: 0.82 3.49 -0.22; Ga 1: 2.59 -1.18 2.21; O 141: 0.16 -3.41 -1.24; O 142: 2.54 -1.48 -2.51; Zn 19: 1.55 1.63 3.17; Zn 65: -1.34 -2.76 -2.39; O 91: -1.78 3.30 -1.13; O 136: -2.50 0.18 3.08; O 137: -1.73 3.21 1.59", "about_this_form": ["The film doesn't go back once this defect is undone, so its changes include a lasting rearrangement."], "atoms": [{"line": "O 1s of atom 116", "is": "a hydroxyl's O", "neighbours_(and_how_many_O_each_metal_has)": "Zn at 2.01 Å (4 O), Zn at 2.09 Å (4 O), Zn at 2.18 Å (4 O); H at 0.969 Å", "from_the_defect_Å": 0.97, "in_the_perfect_film": "Zn at 2.00 Å (4 O), Zn at 2.01 Å (4 O), Zn at 2.03 Å (4 O), Zn at 2.07 Å (4 O)", "moved_from_there_Å": 0.33, "initial-state_shift_in_r²SCAN_eV": 0.93, "of_which_the_change_from_the_perfect_film_eV": 0.97, "shift_with_the_hole_eV": {"r²SCAN": 1.6, "LAK": 1.72, "HSE06": 1.65}}, {"line": "Ga 2p of atom 1", "is": "the most changed metal within 4 Å", "neighbours": "O at 1.82, 1.83, 1.85 and 1.94 Å; nearest metal Zn at 2.99 Å", "from_the_defect_Å": 3.6, "in_the_perfect_film": "O at 1.83, 1.84, 1.87 and 1.93 Å; nearest metal Zn at 2.87 Å", "moved_from_there_Å": 0.17, "initial-state_shift_in_r²SCAN_eV": -0.18, "of_which_the_change_from_the_perfect_film_eV": -0.3, "shift_with_the_hole_eV": {"r²SCAN": -0.18, "LAK": -0.19, "HSE06": -0.19}}], "other_atoms_within_4_Å": {"columns": "the atom (and its neighbours), its distance from the defect in Å, its initial-state shift in r²SCAN, and the change in that from the perfect film, in eV", "rows": ["O 81 (GaZn2) 2.57 -0.29 0.00", "Zn 71 (4 O) 2.60 0.78 -0.02", "Zn 31 (4 O) 2.66 -0.55 0.05", "Zn 36 (4 O) 2.78 0.19 0.27", "Zn 59 (4 O) 2.96 -0.27 -0.02", "Zn 23 (4 O) 2.99 -0.17 -0.06", "O 97 (GaZn2) 3.01 -0.37 0.07", "O 114 (GaZn2, was GaZn3) 3.17 -0.44 -0.79", "O 134 (Zn4) 3.44 0.11 0.12", "O 72 (GaZn2) 3.47 -0.89 -0.03", "O 130 (GaZn3) 3.52 -0.21 0.01", "O 146 (Ga2Zn2) 3.59 1.09 -0.05", "O 141 (Zn4) 3.63 0.09 0.02", "O 142 (Zn3) 3.86 -0.30 -0.09", "Zn 19 (4 O) 3.89 -0.20 -0.01", "Zn 65 (4 O) 3.89 -0.26 -0.07", "O 91 (Ga2Zn2) 3.92 0.85 0.09", "O 136 (Zn4) 3.98 0.32 0.00", "O 137 (GaZn2) 3.98 -0.24 -0.04"]}, "initial-state_shifts_in_r²SCAN_of_the_cell's_77_O_other_than_a_hydroxyl's": {"mean_change_from_the_perfect_film_of_the_12_within_4_Å_eV": -0.06, "greatest_eV": {"here": 1.09, "at_the_same_sites_in_the_perfect_film": 1.13}, "number_over_+0.8_eV": {"here": 2, "at_the_same_sites_in_the_perfect_film": 1}}, "rough_addition_to_the_shifts_beside_the_defect_if_it_were_alone,_with_no_background_or_free_carriers,_as_a_point_charge_in_the_film's_calculated_static_permittivity_eV": 0.24, "mean_seconds_for_one_hole_on_16_vCPUs,_with_the_last_two_starting_from_r²SCAN's_orbitals": {"the start in PBEsol": 161, "r²SCAN": 222, "LAK": 283, "HSE06": 2136}, "run_times": ["r²SCAN ground state, with core levels and field gradients, in VASP, 2 runs (150 to 151 atoms): 291 to 473 s each on 16 vCPUs (AMD EPYC, Intel Xeon).", "single points with a core hole in r²SCAN, then LAK, then HSE06, in VASP, 2 runs (151 atoms): 2,762 to 2,847 s each on 16 vCPUs (AMD EPYC, Intel Xeon).", "LAK ground state, with core levels and field gradients, in VASP (151 atoms): 676 s on 16 vCPUs (AMD EPYC).", "HSE06 ground state, with core levels and field gradients, in VASP (151 atoms): 2,351 s on 16 vCPUs (AMD EPYC)."]}